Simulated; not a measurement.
{"material": "Ni(001) on AlF₃(10−10) (rhombohedral trifluoride structure)", "family": "metal films on oxides and halides", "design": {"metal": "Ni(001)", "substrate": "AlF3(10-10)"}, "interface": "Ni(001) on AlF₃(10−10) (rhombohedral trifluoride structure)", "metal_structure": "fcc", "model": "A clean film on a clean face, at 0 K. It is strained to a common cell with at least six of its atoms to a layer, and never to a smaller one or a multiple of that, even where the two lattices match, so it usually meets the face at many different sites. The work of adhesion is the work to part them, or twice the metal's surface energy if that is less. The contact angle follows from it by the Young–Dupré equation.", "method": "r²SCAN+rVV10 with PAW at 450 eV, in the DFT code. The learned potential PET-MAD searched for the face's reconstruction and the film's placing, and DFT relaxed the lowest that it found, with the ceramic's lower half held and the film's outer layers rigid. There is no dipole correction. Each material's crystal and surface energy, and an insulator's band edges, were calculated once beforehand, and aren't among this design's timed runs.", "check_against_measurements": {"summary": "The work of adhesion was compared with published wetting, mostly read at second hand (Harding 1970, Ogino 1973, Li 1992, Gladkikh 2015, and others). Nearly all is of liquid drops, whose works were divided by 0.78, the median ratio of the liquids' measured tensions to the calculated surface energies. On 46 pairs, changes were 0.73 J/m² off, against 0.84 for predicting none, but changes of substrate alone were no better than predicting none, and Fe, Co and Ni on silica came out about 1 J/m² too low. So the least change is supported only for a change of metal. A single contact angle, fitted to all pairs, does better, at 0.60. Pairs that reacted in the laboratory were left out, though some are allowed here, such as Ti on MgO. The angle was not scored, and the height and the barrier are unchecked. Three pairs that were found later, on Y₂O₃ and BaTiO₃, were missed by 0.4 to 0.6 J/m², and leave those figures nearly as they are. Only 16 of the listed crystals were compared, so the rest are unchecked, as are films of Sb, Bi and compounds.", "properties": {"work of adhesion": {"bar": "missed, with an error in a change of 0.73 J/m² where at most 0.45 was allowed, and 73% of signs right where 80% were needed", "least_change_taken_as_resolved": "0.8 J/m²"}}, "failed": {"a work of adhesion's change between two substrates": "an error in a change of 0.68 J/m², against a bar of 0.45 and 0.60 for predicting no change"}}, "warnings": ["The pair was screened for reactions by a potential with no spin, which can miss this metal's."], "work_of_adhesion_J_per_m2": 0.24, "work_to_part_J_per_m2": 0.24, "work_to_part_before_sides_relax_J_per_m2": 0.26, "work_to_part_by_PET_MAD_J_per_m2": 0.11, "given_back_as_sides_relax_J_per_m2": {"film": 0.01, "ceramic": 0.02}, "contact_angle_degrees": 157, "metal_surface_energy_J_per_m2": 2.91, "ceramic_surface_energy_mean_of_both_faces_J_per_m2": 1.28, "first_layer_above_highest_ceramic_atom_angstrom": 2.3, "first_layer_to_nearest_ceramic_atom": {"Ni–F": {"least_angstrom": 2.37, "mean_angstrom": 3.18, "film_atoms": 10, "film_atoms_near_the_least": 3, "near_means_within_angstrom": 0.35}, "Ni–Al": {"least_angstrom": 3.66, "mean_angstrom": 4.31, "film_atoms": 10, "film_atoms_near_the_least": 2, "near_means_within_angstrom": 0.35}}, "in_the_top_angstrom_of_a_cell_of_the_bare_face": "2 F", "area_angstrom2": 60.0, "film_principal_strains": [0.0192, -0.0205], "angle_as_laid_between_film_shortest_in_plane_bond_and_face_shortest_repeat_degrees": 0.0, "k_mesh": [5, 2, 1], "electron_barrier_with_HSE06_edges_eV": 2.54, "ceramic_HSE06_gap_on_its_mesh_eV": 10.71, "barrier_range_over_the_middle_atoms_eV": 0.58, "barrier_definition": "The bulk's HSE06 conduction edge, lined up on the electrostatic potential at the slab's middle atoms, less the slab's r²SCAN+rVV10 Fermi level. The range is the span of those atoms' line-ups. That span is between single sites of a thin, relaxed slab, and isn't the mean's error. In 173 test designs the innermost atoms alone moved the mean by at most about 0.25 eV.", "bulk_HSE06_and_r2SCAN_edges_seconds_on_16_CPUs": 45, "crystals": ["AlF₃ is indexed in R-3c, with a = 4.802 Å, c = 12.491 Å, as DFT relaxed it. It started from the Crystallography Open Database's entry 1000467, which PET-MAD relaxed first."], "structure_relaxed_by_PET_MAD": {"cell_angstrom": [[-1.723, 4.482, 0.0], [-11.66, -4.482, 0.0], [0.0, 0.0, 27.787]], "elements": ["F", "F", "F", "Al", "Al", "F", "F", "F", "F", "F", "F", "Al", "Al", "F", "F", "F", "F", "F", "F", "Al", "Al", "F", "F", "F", "F", "F", "F", "Al", "Al", "F", "F", "F", "F", "F", "F", "Al", "Al", "F", "F", "F", "F", "F", "F", "Al", "Al", "F", "F", "F", "Ni", "Ni", "Ni", "Ni", "Ni", "Ni", "Ni", "Ni", "Ni", "Ni", "Ni", "Ni", "Ni", "Ni", "Ni", "Ni", "Ni", "Ni", "Ni", "Ni", "Ni", "Ni", "Ni", "Ni", "Ni", "Ni", "Ni", "Ni", "Ni", "Ni", "Ni", "Ni", "Ni", "Ni", "Ni", "Ni", "Ni", "Ni", "Ni", "Ni"], "positions_angstrom": [[-9.545, -3.097, 5.5], [-5.054, 2.615, 5.503], [-7.877, 0.176, 6.797], [-4.026, -1.445, 6.904], [-11.508, 0.614, 6.903], [-1.625, 1.316, 6.797], [-11.884, -1.04, 6.922], [-5.413, -0.468, 6.921], [-6.192, 1.727, 7.905], [-10.993, -3.19, 7.902], [-3.051, -0.632, 8.058], [-0.953, 2.166, 8.077], [-6.809, -0.006, 8.078], [-10.241, 0.665, 8.059], [-7.124, -1.751, 8.369], [-2.355, 3.25, 8.37], [-1.512, 0.986, 9.309], [-8.015, 0.495, 9.309], [-11.724, -1.414, 9.477], [-7.773, -2.988, 9.477], [-1.943, -0.747, 9.477], [-5.545, -0.08, 9.477], [-4.12, 2.014, 9.749], [-9.263, -2.014, 9.749], [-10.151, 0.21, 10.607], [-3.288, -0.228, 10.606], [-7.017, -2.148, 10.952], [-4.801, 0.741, 10.82], [-10.622, -1.525, 10.823], [-2.552, 3.629, 10.964], [-11.036, -3.255, 11.055], [-6.261, 1.76, 11.039], [-5.422, -0.47, 11.999], [-11.902, -1.048, 11.996], [-4.053, 1.609, 12.25], [-11.565, -4.43, 12.3], [-7.445, 2.262, 12.284], [-9.496, -1.66, 12.262], [-8.038, 0.51, 12.455], [-1.532, 0.935, 12.527], [-2.375, 3.275, 13.513], [-7.122, -1.795, 13.495], [-10.87, -3.614, 13.606], [-8.516, -0.832, 13.38], [-2.805, 1.638, 13.403], [-6.391, 2.098, 13.596], [-3.186, 0.876, 14.806], [-9.249, -0.412, 14.783], [-20.678, -2.526, 17.179], [-18.354, -1.645, 17.155], [-16.011, -0.758, 17.171], [-13.683, 0.154, 17.166], [-23.026, -3.432, 17.171], [-21.527, -0.285, 17.15], [-19.223, 0.594, 17.16], [-16.88, 1.497, 17.114], [-14.543, 2.402, 17.175], [-23.903, -1.2, 17.166], [-22.284, -1.859, 18.824], [-19.95, -0.964, 18.831], [-17.617, -0.073, 18.82], [-15.292, 0.824, 18.823], [-12.956, 1.722, 18.836], [-21.422, -4.104, 18.824], [-19.086, -3.208, 18.833], [-16.749, -2.318, 18.82], [-14.429, -1.422, 18.827], [-12.094, -0.517, 18.839], [-20.686, -2.537, 20.554], [-18.354, -1.64, 20.554], [-16.022, -0.744, 20.554], [-13.69, 0.152, 20.554], [-23.018, -3.433, 20.554], [-21.548, -0.296, 20.554], [-19.216, 0.6, 20.554], [-16.884, 1.497, 20.554], [-14.552, 2.393, 20.554], [-23.88, -1.192, 20.554], [-22.283, -1.865, 22.287], [-19.951, -0.968, 22.287], [-17.619, -0.072, 22.287], [-15.287, 0.824, 22.287], [-12.955, 1.721, 22.287], [-21.422, -4.106, 22.287], [-19.09, -3.209, 22.287], [-16.758, -2.313, 22.287], [-14.426, -1.416, 22.287], [-12.094, -0.52, 22.287]]}, "structure_relaxed_by_DFT": {"cell_angstrom": [[-1.723, 4.482, 0.0], [-11.66, -4.482, 0.0], [0.0, 0.0, 27.787]], "elements": ["F", "F", "F", "Al", "Al", "F", "F", "F", "F", "F", "F", "Al", "Al", "F", "F", "F", "F", "F", "F", "Al", "Al", "F", "F", "F", "F", "F", "F", "Al", "Al", "F", "F", "F", "F", "F", "F", "Al", "Al", "F", "F", "F", "F", "F", "F", "Al", "Al", "F", "F", "F", "Ni", "Ni", "Ni", "Ni", "Ni", "Ni", "Ni", "Ni", "Ni", "Ni", "Ni", "Ni", "Ni", "Ni", "Ni", "Ni", "Ni", "Ni", "Ni", "Ni", "Ni", "Ni", "Ni", "Ni", "Ni", "Ni", "Ni", "Ni", "Ni", "Ni", "Ni", "Ni", "Ni", "Ni", "Ni", "Ni", "Ni", "Ni", "Ni", "Ni"], "positions_angstrom": [[-9.545, -3.097, 5.5], [-5.054, 2.615, 5.503], [-7.877, 0.176, 6.797], [-4.026, -1.445, 6.904], [-11.508, 0.614, 6.903], [-1.625, 1.316, 6.797], [-11.884, -1.04, 6.922], [-5.413, -0.468, 6.921], [-6.192, 1.727, 7.905], [-10.993, -3.19, 7.902], [-3.051, -0.632, 8.058], [-0.953, 2.166, 8.077], [-6.809, -0.006, 8.078], [-10.241, 0.665, 8.059], [-7.124, -1.751, 8.369], [-2.355, 3.25, 8.37], [-1.512, 0.986, 9.309], [-8.015, 0.495, 9.309], [-11.724, -1.414, 9.477], [-7.773, -2.988, 9.477], [-1.943, -0.747, 9.477], [-5.545, -0.08, 9.477], [-4.12, 2.014, 9.749], [-9.263, -2.014, 9.749], [-10.159, 0.209, 10.577], [-3.297, -0.233, 10.576], [-7.003, -2.177, 10.931], [-4.803, 0.742, 10.845], [-10.622, -1.523, 10.846], [-2.557, 3.657, 10.94], [-11.056, -3.245, 11.048], [-6.27, 1.742, 11.044], [-5.431, -0.484, 11.976], [-11.914, -1.029, 11.975], [-4.018, 1.595, 12.237], [-11.578, -4.417, 12.318], [-7.456, 2.253, 12.312], [-9.475, -1.628, 12.24], [-8.052, 0.511, 12.518], [-1.55, 0.927, 12.571], [-2.366, 3.266, 13.482], [-7.14, -1.778, 13.468], [-10.853, -3.57, 13.569], [-8.553, -0.834, 13.449], [-2.821, 1.633, 13.465], [-6.355, 2.119, 13.57], [-3.312, 0.823, 14.8], [-9.461, -0.413, 14.734], [-20.677, -2.524, 17.111], [-18.363, -1.648, 17.098], [-16.008, -0.766, 17.113], [-13.688, 0.149, 17.101], [-23.031, -3.431, 17.106], [-21.515, -0.28, 17.102], [-19.229, 0.598, 17.105], [-16.872, 1.512, 17.062], [-14.549, 2.395, 17.11], [-23.917, -1.205, 17.093], [-22.286, -1.864, 18.763], [-19.948, -0.96, 18.785], [-17.614, -0.075, 18.764], [-15.282, 0.816, 18.777], [-12.956, 1.724, 18.784], [-21.424, -4.105, 18.763], [-19.093, -3.206, 18.8], [-16.755, -2.321, 18.774], [-14.429, -1.436, 18.77], [-12.09, -0.515, 18.793], [-20.686, -2.537, 20.548], [-18.354, -1.641, 20.548], [-16.022, -0.744, 20.548], [-13.69, 0.152, 20.548], [-23.018, -3.434, 20.548], [-21.547, -0.296, 20.548], [-19.215, 0.6, 20.548], [-16.883, 1.496, 20.548], [-14.551, 2.393, 20.548], [-23.879, -1.193, 20.548], [-22.282, -1.865, 22.281], [-19.95, -0.968, 22.281], [-17.618, -0.072, 22.281], [-15.286, 0.824, 22.281], [-12.955, 1.721, 22.281], [-21.421, -4.106, 22.281], [-19.089, -3.209, 22.281], [-16.757, -2.313, 22.281], [-14.425, -1.417, 22.281], [-12.093, -0.52, 22.281]]}, "run_times": ["search of a film's placings with PET-MAD (88 atoms): 70 s on 16 vCPUs (AMD EPYC).", "r²SCAN+rVV10 relaxation of a slab, 5 runs (40 to 88 atoms): 40 to 710 s each on 16 vCPUs (AMD EPYC).", "r²SCAN+rVV10 levels of a slab (88 atoms): 198 s on 16 vCPUs (AMD EPYC)."]}